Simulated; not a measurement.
{"formula": "Li2PuSn3Se6", "space_group": "C2/m", "property": "magnetic ground state among collinear orders", "method": {"name": "r²SCAN+rVV10", "program": "dft", "known_error": "On compounds of Ce, Yb and the actinides in our tests, it told rightly whether a magnet has a net moment or is an antiferromagnet in 29 of 41, and gave moments to 30 of 43 that have no magnetic order."}, "notes": ["The moments are spins alone, and a site's is that within a sphere whose radius is about 0.4 of its atom's shortest bond.", "A label such as Se2 counts that element's sites, in the structure's order.", "The values with spin–orbit coupling rest on a further run, with no atom moved and the spins started along c. All the others leave it out. A small change in an actinide's spin doesn't show that the coupling matters little.", "A partly filled 5f shell has several states in r²SCAN, and a calculation can end in one that is up to 0.1 eV per atom above the lowest, with another gap and another ranking of the magnetic orders.", "The moments on plutonium are the spins alone, without the orbital moment, which opposes the spin and is usually as large or larger. The real moments on plutonium, and their order, may be quite different, or they may vanish. With five 5f electrons plutonium's real moment is about 1 μB at most, and with six it is zero, so a larger spin here doesn't mean a larger real moment.", "The fillings of the 5f orbitals in these states weren't compared, so some of the difference between them may not be a coupling of the spins.", "r²SCAN puts the filled 5f levels of plutonium too high and the empty ones too low, so the real gap may be much wider than r²SCAN's.", "With spin–orbit coupling a gap in r²SCAN+rVV10 is usually too narrow, so it needn't be nearer the real one than the gap without."], "caution": "Some of these results are doubtful; see the notes after them.", "structure": {"cell": {"a": 7.085, "b": 12.203, "c": 7.265, "beta": 108.21}, "sites": [["Li", "4g", 0, 0.3252, 0], ["Pu", "2a", 0, 0, 0], ["Sn", "2d", 0, 0.5, 0.5], ["Sn", "4h", 0, 0.1649, 0.5], ["Se", "4i", 0.2461, 0, 0.7533], ["Se", "8j", 0.2451, 0.1633, 0.2308]], "relaxed_in": "r²SCAN+rVV10", "starting_structure": "a calculated one from the Alexandria database"}, "values": {"magnetic_order": "antiferromagnetic", "kind_of_order_is_decided_in_this_method": true, "net_moment_μB_per_formula_unit": 0.0, "site_moments_μB": {"Pu": [4.5, -4.5], "Se2": [0.06, -0.06]}, "with_spin_orbit": {"sizes_of_spin_moments_μB": {"Pu": 4.24}}, "without_it_on_the_same_k_points": {"sizes_of_spin_moments_μB": {"Pu": 4.51}}, "list_of_orders": [{"order": "the ground state's order (spins opposed in none of the Pu–Pu pairs at 7.04 Å, none at 7.08 Å and all at 7.27 Å)", "energy_meV_per_magnetic_atom": -39}, {"order": "spins opposed in none of the Pu–Pu pairs at 7.04 Å, all at 7.08 Å and all at 7.27 Å", "energy_meV_per_magnetic_atom": -38}, {"order": "spins opposed in all of the Pu–Pu pairs at 7.04 Å, half at 7.08 Å and none at 7.27 Å", "energy_meV_per_magnetic_atom": -30}, {"order": "spins opposed in all of the Pu–Pu pairs at 7.04 Å, half at 7.08 Å and all at 7.27 Å", "energy_meV_per_magnetic_atom": -26}, {"order": "parallel spins", "energy_meV_per_magnetic_atom": 0}]}, "ground_state": {"method": "r²SCAN+rVV10", "program": "dft", "energy_above_hull_meV_per_atom": 59}, "notes_on_the_results": {"notes": ["By their coarse meshes of k-points, the list's energies can be several meV off.", "Spins are parallel out to 7.09 Å, and opposed in all of the Pu–Pu pairs at 7.26 Å and in all at 8.41 Å. The spins form alternating (001) layers, 6.9 Å apart. With its spins parallel, the net moment is 4.19 μB per formula unit, which counts the spin outside the spheres too.", "This is the lowest state found from six collinear starts. The list's distances and energies, per Pu, are from rougher runs with fewer k-points, on the structure relaxed from parallel spins. With the two compared states relaxed and with the full k-points, this state lies 46 meV per Pu below parallel spins. The list leaves out further states, from −19.8 up."]}}